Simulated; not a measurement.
{"formula": "CuPtTe4", "space_group": "P2/m", "property": "optical response and colour of a metal", "method": {"name": "r²SCAN+rVV10", "program": "dft", "known_error": "In our tests on 21 metals, its reflectance near 633 nm missed the measured one by 4 percentage points in the median, but by 19 to 28 in copper, TiN and AuAl₂, and in an earlier test by 38 in VN."}, "notes": ["The spectrum is that of independent particles, without local fields or spin–orbit coupling. The free electrons' damping isn't calculated, but taken as 0.1 eV. The transitions between bands are smeared by 0.1 eV, and their lifetimes, which would smooth peaks and dips, are left out.", "A reflectance is a flat surface's at normal incidence, and the colour is that of its mirror reflection in daylight. They and ε are means over polarisations. The film is free-standing and has that mean ε, and the sunlight is AM1.5G. The sphere is far smaller than the wavelength, and a value for a range is a mean over photon energy.", "The lowest plasmon is taken as the first energy at which ε₁ rises through zero with an ε₂ under 2, or under 5 if that zero is sharp. The strongest peak of energy loss can lie far higher. Over 8 eV ε₁ often grazes zero, so the plasmon can be many eV wide, and another zero could have counted. Its energy hasn't been tested against measurement."], "structure": {"cell": {"a": 5.216, "b": 3.997, "c": 6.984, "beta": 89.9}, "sites": [["Cu", "1a", 0, 0, 0], ["Pt", "1f", 0, 0.5, 0.5], ["Te", "2m", 0.2816, 0, 0.6528], ["Te", "2n", 0.2491, 0.5, 0.1643]], "relaxed_in": "r²SCAN+rVV10", "starting_structure": "a calculated one, made by putting other elements into a structure from the Materials Project or the Crystallography Open Database and relaxing it with the learned potential PET-OMat"}, "values": {"unscreened_plasma_energy_of_free_electrons_eV": 4.64, "least_unscreened_plasma_energy_over_polarisations_eV": 4.57, "polarisation_of_plasmon_and_onset": "none, as they are those of the mean ε", "lowest_plasmon_eV": 18.22, "interband_onset_eV": null, "reflectance_percent": {"450 nm": 68, "550 nm": 70, "633 nm": 71, "650 nm": 72}, "permittivity_at_633_nm": {"ε1": -16, "ε2": 23}, "interband_ε2": {"0.5 eV": 89, "0.75 eV": 63, "1 eV": 46, "1.25 eV": 50, "1.5 eV": 38, "2 eV": 22, "3 eV": 7.4, "5 eV": 5.5}, "plasmonic_quality_−ε1/ε2_at_633_nm": 0.7, "colour_CIELAB": {"L*": 87, "a*": 0, "b*": 2, "C*": 2}, "sunlight_absorbed_by_an_opaque_piece_percent": 30, "daylight_through_a_10_nm_film_percent": 21, "width_of_hyperbolic_range_eV": 0.0, "absorption_of_a_small_sphere_in_water_um2_per_um3": {"400 to 700 nm": 18, "700 to 1350 nm": 3.2}, "mean_interband_ε2_from_800_to_2500_nm": 55}, "ground_state": {"method": "r²SCAN+rVV10", "program": "dft", "energy_above_hull_meV_per_atom": 20, "magnetic_order": "none"}, "notes_on_the_results": {"notes": ["The free electrons' plasma energy is 4.64 eV (4.7 at 11° from a, 4.6 along b and 4.6 at 11° from c). With the transitions between bands, the lowest plasmon lies at 18.22 eV, where the mean ε₁ rises through zero and ε₂, with the free electrons' part, is 0.55.", "The mean ε₂ of the transitions between bands is already over 1 at 0.3 eV, the lowest energy that is looked at, so no onset is given. A clear window, in which it stays under 1 just above the plasmon, is looked for only where the plasmon lies under 5 eV.", "The absorption of a small sphere of it in water has no strong, clear peak between 0.5 and 5 eV, but rises to 80 μm² per μm³ by 5 eV. The sphere's plasmon needs ε₁ near −3.5 and a small ε₂.", "From 5.46 eV to 6.20 eV, ε₁ is negative for one polarisation and positive for another, and that is the widest of several such stretches. But to count as hyperbolic it has to be larger in size than ε₂ in both, and no such range is 0.05 eV wide. Within that stretch it comes nearest at 5.88 eV, where ε is −1.9 + 3.8i at 12° from a and 0.40 + 6.0i along b."]}, "run_times": {"this_property": ["r²SCAN+rVV10 single point with independent-particle optics (6 atoms, 420 k-points, 210-point k-mesh for the optics, 98 bands, k·p interpolation between the k-points): 93 s on 4 vCPUs (AMD EPYC)."]}}